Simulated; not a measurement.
{"formula": "MgMnGe2O6", "space_group": "C2/c", "property": "band gap", "method": {"name": "HSE06, without phonons or spin–orbit coupling", "program": "dft", "known_error": "In our tests on eight chalcogenides of divalent manganese, HSE06 missed the measured gap by 0.3 eV on average, and was about 1 eV too narrow in the one oxide."}, "notes": ["Whether the gap is direct is judged in the zone of the magnetic cell, which is twice as large as the crystal's primitive cell and folds its bands.", "Excitations within a partly filled d shell can absorb light far below this gap.", "The remaining notes are on the crystal's structure and ground state.", "r²SCAN+U can choose the wrong magnetic order, or give one to a crystal that really has none."], "structure": {"cell": {"a": 9.798, "b": 9.049, "c": 5.253, "beta": 102.38}, "sites": [["Mg", "4e", 0, 0.0927, 0.25], ["Mn", "4e", 0, 0.7244, 0.25], ["Ge", "8f", 0.2037, 0.4061, 0.2868], ["O", "8f", 0.1146, 0.0865, 0.6299], ["O", "8f", 0.1216, 0.2536, 0.1312], ["O", "8f", 0.1415, 0.4382, 0.5805]], "relaxed_in": "r²SCAN+U (U = 1.7 eV on Mn)", "starting_structure": "a guess, made by putting other elements into another crystal's structure, and relaxing or resizing it with learned potentials"}, "values": {"band_gap_eV": 3.06, "gap_type": "indirect", "least_direct_gap_eV": 3.12, "sizes_of_the_largest_moments_within_atomic_spheres_μB": {"Mn": 4.22}}, "ground_state": {"method": "r²SCAN+U", "program": "dft", "energy_above_hull_meV_per_atom": 0, "band_gap_eV": 2.07, "magnetic_order": "antiferromagnetic"}, "run_times": {"this_property": ["HSE06 single point with band energies (40 atoms, 18 k-points, bands at 7 k-points, spin-polarised): 59 s on 32 vCPUs (AMD EPYC)."]}}